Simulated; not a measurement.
{"material": "AlN with Yb on 4.17% of the cation sites, stress-free", "series": ["AlN with 2 X on cation sites, in a cell of 48 formula units, stress-free: the element X changes", "AlN with n Yb on cation sites, in a cell of 48 formula units, stress-free: the number n changes"], "method": "Plane-wave PAW DFT in our DFT code, with static nuclei, in a neutral periodic cell of 48 formula units, Al46Yb2N48. Structures were searched with the learned potential PET-MAD, which also proposed the steps, and relaxed on r²SCAN+rVV10's forces at the k-point (¼, ¼, ¼). Values in r²SCAN, PBEsol and LDA are each relaxed again in that functional, on its own lattice, and HSE06's are single points on the r²SCAN+rVV10 structures. Energies, gaps and charges are taken on four k-points that include Γ, after a search for lower electronic states, which also tries spin in the main method, and in the others if the gap is narrow. A gap is between the last filled and the first empty level there, a defect's included. The smooth cutoff is centred at 570 eV, or 510 eV in HSE06. The cell's size and c/a are free, and it keeps its hexagonal shape. The cations are in one fixed quasi-random arrangement. The 4f shell of Yb is held in the core. Coordinations are Hoppe's effective ones, with their weighted bond lengths. The dopants' and vacancies' sites aren't searched again in the reversed state, so it can differ in energy. Uniform reversal is a climbing elastic band on which the columns of atoms along c are held in step. The atoms are otherwise free. A barrier is its top over the starting state. That top wasn't tested for a second unstable direction, so a lower way may lie beside it. The polarisation is half the charge that a reversal moves along c, by Berry phases. Those phases, and the images' and the reversed state's energies, are at (¼, ¼, ¼). The steepest slope is the field along c at which the band's own path would run downhill throughout. Nothing is relaxed in a field, so it only estimates the intrinsic coercive field. Real films switch by nuclei and moving walls, at lower fields. The free path holds no atoms, and its barrier depends on the cell's size. It was searched with PET-MAD, on which its way between the saddles rests. The other methods have only the saddle that is highest in the main one.", "known_errors": ["The checks against measurements give mean differences, for r²SCAN+rVV10 unless another method is named. Our marks were set beforehand. A value's is in brackets, and changes between compositions or stresses have to be within 50% of their size, with 80% going the right way.", "The polarisation, against the remanent one of AlScN, AlBN, AlYN, AlGdN, GaScN and ZnMgO films: 7% off on 15 values (mark 10%); the changes are 37% off; 6 of 6 go the right way. This met our marks.", "The steepest slope of a uniform reversal's energy against its polarisation, in stress-free cells, against alloy films' coercive fields: 4.0 times as large on 9 values (mark 50%). This missed our marks. In clamped AlScN it's 6 times. Films switch by nuclei and moving walls.", "That slope's relative changes, against those of coercive fields: the changes are 39% off; 12 of 14 go the right way. This met our marks.", "Barriers have no measured values. Other dopants weren't checked, nor the effects of vacancies.", "VASP's r²SCAN+rVV10 differs by 1% on 6 barriers (of 228 meV per formula unit on average).", "In undoped crystals, on 24 barriers (of 409 meV per formula unit on average), the differences from the RPA are 3% for r²SCAN+rVV10, 4% for r²SCAN, 8% for PBEsol, 4% for LDA and 2% for HSE06.", "The free path is searched twice, the second time harder, and the lower sound one is kept. ", "Our DFT code warns that the Berry phases' mesh is coarse, but 2×2×4 k-points changed 7 polarisations by 0.2% at most.", "Another quasi-random arrangement of the dopants changed 12 uniform barriers by 4% on average, and 19 meV per formula unit at most."], "starting_state": {"r²SCAN+rVV10": {"a_A": 3.13, "c_A": 4.998, "c_over_a": 1.597, "mean_u": 0.3825, "least_and_most_buckling_of_a_column_A": [0.43, 0.62], "volume_per_cation_site_A3": 21.2, "by_element": {"Al": {"coordination": 4.0, "bond_A": 1.894, "bader_charge_e": 2.5}, "Yb": {"coordination": 4.0, "bond_A": 2.143, "bader_charge_e": 1.91}, "N": {"coordination": 3.9, "bond_A": 1.897, "bader_charge_e": -2.47}}}, "gap_eV": {"r²SCAN+rVV10": 4.72, "HSE06": 5.45}}, "uniform_reversal": {"by the layered hexagonal structure": {"motion": "Each buckled layer flattens, and buckles the other way.", "barrier_meV_per_formula_unit": {"r²SCAN+rVV10": 219.6, "r²SCAN": 228.6, "PBEsol": 185.6, "LDA": 184.6, "HSE06": 217.5}, "polarisation_uC_per_cm2": {"r²SCAN+rVV10": 131.9, "r²SCAN": 131.6, "PBEsol": 130.7, "LDA": 132.8}, "steepest_slope_as_a_field_there_and_back_MV_per_cm": {"r²SCAN+rVV10": [30.0, 30.0], "r²SCAN": [30.7, 30.7], "PBEsol": [25.6, 26.0], "LDA": [26.4, 26.4]}, "reversed_state's_energy_meV_per_formula_unit": {"r²SCAN+rVV10": 0.0, "r²SCAN": 0.0, "PBEsol": 0.0, "LDA": 0.0}, "r²SCAN+rVV10": {"anions'_mean_travel_against_the_cations_A": 1.174, "effective_charge_of_an_anion_over_that_travel_e": -2.97, "images": {"charge_switched_uC_per_cm2": [0.0, 8.2, 20.5, 39.1, 65.6, 100.1, 132.1, 163.8, 198.4, 224.7, 243.2, 255.5, 263.7], "energy_meV_per_formula_unit": [0.0, 16.8, 64.0, 132.6, 195.9, 219.7, 215.1, 219.7, 195.5, 132.4, 64.0, 16.8, 0.0], "largest_force_left_eV_per_A": 0.07}}, "top": {"r²SCAN+rVV10": {"a_A": 3.294, "c_A": 4.27, "c_over_a": 1.296, "mean_u": 0.5265, "least_and_most_buckling_of_a_column_A": [-0.12, -0.08], "volume_per_cation_site_A3": 20.06, "by_element": {"Al": {"coordination": 4.4, "bond_A": 1.934, "bader_charge_e": 2.52}, "Yb": {"coordination": 4.8, "bond_A": 2.158, "bader_charge_e": 1.9}, "N": {"coordination": 4.3, "bond_A": 1.938, "bader_charge_e": -2.5}}}, "gap_eV": {"r²SCAN+rVV10": 3.7, "HSE06": 4.41}}}}, "lowest_free_path_found": {"search": "PET-MAD relaxed 10 paths, towards 1 reversed state. The one that was kept, by its r²SCAN+rVV10 top, began as the route by the layered hexagonal structure, taken by single columns. It has 22 high summits in PET-MAD, of which r²SCAN+rVV10 refined 1.", "barrier_meV_per_formula_unit": {"r²SCAN+rVV10": 85.2, "r²SCAN": 81.6, "PBEsol": 83.6, "LDA": 86.9, "HSE06": 82.0}, "r²SCAN+rVV10": {"barrier_eV_per_cell": 4.09, "barrier_over_the_lowest_uniform_one": 0.39, "columns_at_the_top": {"under a fifth of the way": 7, "on their way": 1, "over four fifths of the way": 16}}, "top": {"r²SCAN+rVV10": {"a_A": 3.139, "c_A": 5.067, "c_over_a": 1.614, "mean_u": 0.5457, "least_and_most_buckling_of_a_column_A": [-0.65, 0.66], "volume_per_cation_site_A3": 21.62, "by_element": {"Al": {"coordination": 3.9, "bond_A": 1.888, "bader_charge_e": 2.5}, "Yb": {"coordination": 4.0, "bond_A": 2.154, "bader_charge_e": 1.92}, "N": {"coordination": 3.9, "bond_A": 1.892, "bader_charge_e": -2.48}}}, "gap_eV": {"r²SCAN+rVV10": 4.17, "HSE06": 4.88}}}, "changes": {"from": "AlN, stress-free", "the barrier to uniform reversal by the layered hexagonal structure, in meV per formula unit": {"r²SCAN+rVV10": -6.6, "r²SCAN": -6.2, "PBEsol": -8.9, "LDA": -9.5, "HSE06": -6.1, "methods_agree_on_the_sign": "yes"}, "the barrier on the lowest free path found, in meV per formula unit": {"r²SCAN+rVV10": -9.8, "r²SCAN": -9.8, "PBEsol": -8.9, "LDA": -9.1, "HSE06": -10.0, "methods_agree_on_the_sign": "yes"}, "the polarisation that reverses by the layered hexagonal structure, in μC/cm²": {"r²SCAN+rVV10": -3.1, "r²SCAN": -3.1, "PBEsol": -3.1, "LDA": -3.2, "methods_agree_on_the_sign": "yes"}}, "r²SCAN+rVV10_structure_at_the_top_by_the_layered_hexagonal_structure": {"cell_A": [[9.882, 0.0, 0.0], [0.0, 11.411, 0.0], [0.0, 0.0, 8.539]], "fractional_positions": {"Al": "0.9997 0.0018 0.9640; 0.1643 0.2537 0.9638; 0.0020 0.1674 0.2131; 0.1664 0.4191 0.2143; 0.9974 0.0004 0.4636; 0.1648 0.2560 0.4640; 0.0013 0.1670 0.7148; 0.1655 0.4186 0.7137; 0.9990 0.4993 0.9647; 0.1659 0.7474 0.9635; 0.0022 0.6665 0.2126; 0.1628 0.9137 0.2067; 0.9978 0.4994 0.4634; 0.1628 0.7451 0.4643; 0.0007 0.6644 0.7152; 0.1615 0.9134 0.7206; 0.3313 0.0011 0.9617; 0.5019 0.2506 0.9637; 0.3313 0.1713 0.2054; 0.4985 0.4130 0.2130; 0.5007 0.2539 0.4641; 0.3322 0.1729 0.7218; 0.4990 0.4159 0.7149; 0.3333 0.4997 0.9633; 0.4972 0.7493 0.9560; 0.3299 0.6669 0.2134; 0.4993 0.9186 0.2048; 0.3335 0.5000 0.4650; 0.4991 0.7487 0.4723; 0.3313 0.6652 0.7147; 0.5043 0.9167 0.7222; 0.6686 0.0016 0.9650; 0.8337 0.2479 0.9627; 0.6667 0.1670 0.2147; 0.8352 0.4101 0.2130; 0.6702 0.9998 0.4629; 0.8347 0.2477 0.4652; 0.6666 0.1667 0.7134; 0.8357 0.4135 0.7149; 0.6679 0.4951 0.9571; 0.8369 0.7525 0.9557; 0.8372 0.9205 0.2126; 0.6688 0.4940 0.4709; 0.8386 0.7536 0.4725; 0.6680 0.6651 0.7132; 0.8340 0.9203 0.7152", "Yb": "0.3320 0.0012 0.4670; 0.6681 0.6657 0.2172", "N": "0.0021 0.0029 0.2244; 0.1659 0.2528 0.2251; 0.0028 0.1665 0.4777; 0.1646 0.4205 0.4757; 0.9999 0.0020 0.7304; 0.1639 0.2537 0.7296; 0.0006 0.1677 0.9769; 0.1665 0.4192 0.9790; 0.9975 0.5000 0.2253; 0.1660 0.7480 0.2245; 0.9993 0.6627 0.4800; 0.1477 0.9057 0.4807; 0.9993 0.4990 0.7295; 0.1659 0.7473 0.7303; 0.9986 0.6655 0.9749; 0.1639 0.9143 0.9745; 0.3309 0.0029 0.2108; 0.4985 0.2482 0.2250; 0.3322 0.1869 0.4828; 0.4997 0.4180 0.4797; 0.3314 0.0010 0.7379; 0.5025 0.2504 0.7298; 0.3321 0.1707 0.9722; 0.4995 0.4169 0.9753; 0.3347 0.5003 0.2276; 0.4824 0.7590 0.2301; 0.3314 0.6660 0.4796; 0.5178 0.9096 0.4843; 0.3327 0.4990 0.7272; 0.4981 0.7485 0.7262; 0.3330 0.6653 0.9754; 0.5015 0.9162 0.9709; 0.6669 0.9996 0.2234; 0.8356 0.2460 0.2286; 0.6655 0.1666 0.4753; 0.8360 0.4131 0.4798; 0.6686 0.0024 0.7314; 0.8336 0.2475 0.7262; 0.6673 0.1675 0.9794; 0.8343 0.4136 0.9751; 0.6678 0.4796 0.2305; 0.8520 0.7606 0.2326; 0.6690 0.6637 0.4882; 0.8338 0.9204 0.4793; 0.6682 0.4961 0.7253; 0.8361 0.7526 0.7230; 0.6685 0.6656 0.9616; 0.8342 0.9175 0.9756"}}, "run_times": ["one route's r²SCAN+rVV10 relaxations and elastic bands in our DFT code, with starts and steps from PET-MAD (96 atoms): 958 s on 8 vCPUs (AMD EPYC 9755).", "a search for paths with PET-MAD, and its r²SCAN+rVV10 saddles in our DFT code, 2 runs (96 atoms): 2,038 to 5,525 s each on 16 vCPUs (AMD EPYC, Intel Xeon).", "r²SCAN+rVV10 single points in our DFT code, with a search for lower electronic states and Bader charges (96 atoms): 437 s on 8 vCPUs (AMD EPYC).", "the phases, bands and saddle relaxed again in r²SCAN, in our DFT code, with steps from PET-MAD (96 atoms): 272 s on 8 vCPUs (AMD EPYC).", "r²SCAN single points in our DFT code, with a search for lower electronic states (96 atoms): 339 s on 8 vCPUs (Intel Xeon).", "the phases, bands and saddle relaxed again in PBEsol, in our DFT code, with steps from PET-MAD (96 atoms): 544 s on 8 vCPUs (Intel Xeon).", "PBEsol single points in our DFT code, with a search for lower electronic states (96 atoms): 118 s on 8 vCPUs (Intel Xeon).", "the phases, bands and saddle relaxed again in LDA, in our DFT code, with steps from PET-MAD (96 atoms): 301 s on 8 vCPUs (Intel Xeon).", "LDA single points in our DFT code, with a search for lower electronic states (96 atoms): 249 s on 8 vCPUs (Intel Xeon).", "HSE06 single points in our DFT code, with a search for lower electronic states (96 atoms): 559 s on 16 vCPUs (AMD EPYC).", "r²SCAN+rVV10 single points in our DFT code, with a search for lower electronic states and Berry phases (96 atoms): 747 s on 8 vCPUs (Intel Xeon).", "r²SCAN single points in our DFT code, with a search for lower electronic states and Berry phases (96 atoms): 306 s on 8 vCPUs (Intel Xeon).", "PBEsol single points in our DFT code, with a search for lower electronic states and Berry phases (96 atoms): 204 s on 8 vCPUs (Intel Xeon).", "LDA single points in our DFT code, with a search for lower electronic states and Berry phases (96 atoms): 144 s on 8 vCPUs (AMD EPYC)."]}